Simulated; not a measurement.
{"formula": "LaScP", "space_group": "P4/nmm", "property": "magnetic ground state among collinear orders", "method": {"name": "r²SCAN", "program": "dft", "known_error": "On metals with no moment on V to Ni or in an f shell in our tests, it told rightly whether a magnet has a net moment or is an antiferromagnet in 4 of 7, gave moments to 7 of 18 that have no magnetic order, and made weak magnets' moments several times too large. Its competing phases and elements may have used any of our builds. Put on one zero, their energies agreed within 0.13 meV per atom in nine of ten, but about one magnetic run in fifty ended in another state."}, "notes": ["The moments are spins alone, and a site's is that within a sphere whose radius is about 0.4 of its atom's shortest bond.", "The polarisation is averaged over about 0.1 eV.", "r²SCAN can give a metal moments that are too large, or that the real one lacks, and can choose the wrong order."], "caution": "Some of these results are doubtful; see the notes after them.", "values": {"magnetic_order": "ferromagnetic", "kind_of_order_is_decided_in_this_method": true, "net_moment_μB_per_formula_unit": 0.95, "magnetisation_T": 0.16, "site_moments_μB": {"La": 0.24, "Sc": 0.19}, "spin_polarisation_at_fermi_level_percent": 51, "list_of_orders": [{"order": "parallel spins", "energy_meV_per_magnetic_atom": 0}, {"order": "spins opposed in all of the La–La pairs at 6.53 Å (no moment on Sc)", "energy_meV_per_magnetic_atom": 7.1}, {"order": "parallel spins on La with Sc opposed (0.1 μB on Sc)", "energy_meV_per_magnetic_atom": 7.6}]}, "structure": {"origin_choice": 2, "cell": {"a": 4.145, "c": 8.289}, "sites": [["La", "2c", 0.25, 0.25, 0.3518], ["Sc", "2a", 0.75, 0.25, 0], ["P", "2c", 0.25, 0.25, 0.7748]], "relaxed_in": "r²SCAN", "starting_structure": "a calculated one from the Alexandria database"}, "ground_state": {"method": "r²SCAN", "program": "dft", "energy_above_hull_meV_per_atom": 41}, "notes_on_the_results": {"notes": ["By their coarse meshes of k-points, the list's energies can be several meV off.", "This is the lowest state found from 13 collinear starts. The list's distances and energies, per La or Sc atom, are from rougher runs with fewer k-points, on the structure relaxed from parallel spins. With the two compared states relaxed and with the full k-points, the best other state lies 6.6 meV per La or Sc atom higher. The list leaves out further states, from +15.2 up."]}}